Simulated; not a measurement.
{"series": "Ti(CH3)Cp2* (Cp is cyclopentadienyl, C5H5), on the clean faces of conductors", "what_changes": "the face", "about": "These values are gathered from the members' own records, and the series may have further members that aren't given here. A pair of members is compared in the methods that have both. The methods disagree on it if two put it in opposite orders, each by more than any stated margin, and it's otherwise too close to tell if one is within that margin. Signs are counted likewise. A percentage is null where the mean size is within the margin. Agreement between methods doesn't show that they're right.", "quantities": [{"quantity": "the energy of Ti(solid) + 11 CH4(g) → Ti(CH3)Cp2* + 15.5 H2(g), in eV", "methods_and_checks": ["Plane-wave PAW DFT. rev-vdW-DF2 made the structures and vibrations, from starts that learned potentials proposed, and r²SCAN+rVV10, optB88-vdW and RPBE are single points on those structures. optB88-vdW is close kin to rev-vdW-DF2, so their agreement shows little, and RPBE has no dispersion, so it binds large fragments too weakly. A star marks what is adsorbed. Each fragment is alone in its cell on a clean face, where a film that grows is crowded and rough. Energies are electronic, with no zero-point energy unless they say so. Against 9 binding energies of H, O and small molecules on Ru, Rh and Ir, derived from measurements, the mean absolute error was 0.33 eV (29% of the mean size) in rev-vdW-DF2, 0.49 (43%) in r²SCAN+rVV10, 0.33 (29%) in optB88-vdW and 0.29 (25%) in RPBE. In rev-vdW-DF2, all of them were too strong. RPBE's error is mostly that of NH₃ and two alkanes, which it binds too weakly or not at all. In rev-vdW-DF2, 7 differences between them of over 0.2 eV (0.61 on average) were 25% off, and 100% had the right sign. So rev-vdW-DF2 missed our pass mark (0.2 eV and 25%, with differences under 50% off and 85% right in sign). Trends between faces are barely tested. No measured case had a halogen, a precursor or a large ligand, or was on Mo or a compound. In all 26 whole reactions that were checked against tabulated enthalpies (of metal halides, carbonyls and RuO₄), all four methods put the way from the gaseous precursor to the film too far uphill, by a mean 1.6 to 1.9 eV a molecule (47% to 57% of the mean size). Their spread doesn't show this error, and how it's shared among the steps is unknown."], "members": [{"member": "Al₃Ti(110)", "rev-vdW-DF2": 9.89, "r²SCAN+rVV10": 11.21, "optB88-vdW": 9.73, "RPBE": 12.81}, {"member": "C49-TiSi₂(021)", "note": "In DFT 1 of its 4 starts didn't stay whole, and the lowest of those became TiCp2* + CH3*, so this minimum may be a high and short-lived one, whose energy is no guide to how strongly the face binds it.", "rev-vdW-DF2": 9.83, "r²SCAN+rVV10": 10.82, "optB88-vdW": 9.66, "RPBE": 12.5}, {"member": "C54-TiSi₂(111)", "note": "In DFT 1 of its 4 starts didn't stay whole, and the lowest of those became TiCp2* + CH3*, so this minimum may be a high and short-lived one, whose energy is no guide to how strongly the face binds it.", "rev-vdW-DF2": 9.66, "r²SCAN+rVV10": 10.91, "optB88-vdW": 9.43, "RPBE": 12.51}, {"member": "C54-TiSi₂(131)", "note": "It has a ring that lies on the slab, and holds its Ti by only one carbon, so it's well on the way to splitting.", "rev-vdW-DF2": 8.22, "r²SCAN+rVV10": 9.48, "optB88-vdW": 8.11, "RPBE": 11.82}, {"member": "TiN(100)", "rev-vdW-DF2": 9.51, "r²SCAN+rVV10": 10.54, "optB88-vdW": 9.21, "RPBE": 13.35}, {"member": "TiSi(210)", "rev-vdW-DF2": 9.43, "r²SCAN+rVV10": 10.69, "optB88-vdW": 9.26, "RPBE": 12.68}, {"member": "Ti₅Si₃(0001)", "note": "It has no spin in r²SCAN+rVV10, which would make the slab a stronger magnet. Its energy includes rev-vdW-DF2's change with spin less the clean slab's, of -0.02 eV. It had the program's warning on its electronic state: unconfirmed state. It has a ring that lies on the slab, and holds its Ti by only one carbon, so it's well on the way to splitting. In DFT 2 of its 5 starts didn't stay whole, and the lowest of those became Ti(CH3)(Cp)* + (Cp)*, so this minimum may be a high and short-lived one, whose energy is no guide to how strongly the face binds it.", "rev-vdW-DF2": 7.25, "r²SCAN+rVV10": 8.51, "optB88-vdW": 7.37, "RPBE": 11.51}], "agreement": {"margin": 0.05, "all methods but RPBE": {"on_each_member's_sign": {"agree": 7, "disagree": 0}, "on_each_pair's_order": {"agree": 19, "disagree": 2}}, "all methods": {"on_each_member's_sign": {"agree": 7, "disagree": 0}, "on_each_pair's_order": {"agree": 14, "disagree": 7}}, "r²SCAN+rVV10 against rev-vdW-DF2": {"on_each_member's_sign": {"agree": 7, "disagree": 0}, "on_each_pair's_order": {"agree": 19, "disagree": 2}, "mean_difference": 1.2, "mean_absolute_difference_as_percent_of_the_mean_size": 13.1, "mean_absolute_difference_in_changes_between_members_as_percent_of_their_mean_size": 12.8}, "optB88-vdW against rev-vdW-DF2": {"on_each_member's_sign": {"agree": 7, "disagree": 0}, "on_each_pair's_order": {"agree": 20, "disagree": 0, "too_close_to_tell": 1}, "mean_difference": -0.146, "mean_absolute_difference_as_percent_of_the_mean_size": 2.0, "mean_absolute_difference_in_changes_between_members_as_percent_of_their_mean_size": 13.3}, "RPBE against rev-vdW-DF2": {"on_each_member's_sign": {"agree": 7, "disagree": 0}, "on_each_pair's_order": {"agree": 15, "disagree": 5, "too_close_to_tell": 1}, "mean_difference": 3.34, "mean_absolute_difference_as_percent_of_the_mean_size": 36.7, "mean_absolute_difference_in_changes_between_members_as_percent_of_their_mean_size": 65.3}}}]}